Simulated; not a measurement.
{"series": "Fluorite oxides, in a cell of 32 formula units, as a (001) film at -3% strain", "what_changes": "the host", "about": "These values are gathered from the members' own records, and the series may have further members that aren't given here. A pair of members is compared in the methods that have both. The methods disagree on it if two put it in opposite orders, each by more than any stated margin, and it's otherwise too close to tell if one is within that margin. Signs are counted likewise. A percentage is null where the mean size is within the margin. Agreement between methods doesn't show that they're right.", "quantities": [{"quantity": "the monoclinic (P2₁/c) phase's energy over that of the polar phase in the film's named orientation, in meV per formula unit", "methods_and_checks": ["DFT, from structures that the learned potential PET-MAD proposed. Each semilocal functional has its own relaxations, and any other method is a single point on those of r²SCAN+rVV10. A film is a bulk cell, strained from its own composition's stress-free polar phase. This phase takes its lowest orientation on that plane in r²SCAN+rVV10, while the polar one that it's set against isn't turned. The other methods mostly keep that orientation, which needn't be their lowest. The nearest checks against measurements follow, for r²SCAN+rVV10. The tetragonal phase's energy over the monoclinic's at 0 K, against the heats of that change in hot HfO2 and ZrO2: 28% too high on 2 values (mark 30%); the change is 98% off. This missed our marks. Whether the dopants with which one lab found a high remanent polarisation (Y, La, Sr, Ba, Nd, Sm and Er) favour polar over monoclinic HfO2, at 6.25%, more than those with a low one (Al, Ga, In, Mg, Co and Ni): 42 of 42 pairs go the right way. This met our marks. The order within either group wasn't tested. Which way HfO2's phases move with more Y, Sr, Ba, Mg or Ce, against experiment: 5 of 6 go the right way. This met our marks. The wrong one is Mg's."], "members": [{"member": "Hf0.5Zr0.5O2", "r²SCAN+rVV10": -32.4, "r²SCAN": -48.6, "PBEsol": -47.7, "LDA": -34.8, "HSE06": -54.0}, {"member": "HfO2", "r²SCAN+rVV10": -38.3, "r²SCAN": -55.1, "PBEsol": -53.2, "LDA": -41.9, "HSE06": -58.9, "RPA@r²SCAN": -33.9}, {"member": "ZrO2", "r²SCAN+rVV10": -27.4, "r²SCAN": -43.0, "PBEsol": -42.8, "LDA": -28.7, "HSE06": -49.7, "RPA@r²SCAN": -27.5}], "agreement": {"margin": 2.0, "all methods": {"on_each_member's_sign": {"agree": 3, "disagree": 0}, "on_each_pair's_order": {"agree": 3, "disagree": 0}}, "r²SCAN against r²SCAN+rVV10": {"on_each_member's_sign": {"agree": 3, "disagree": 0}, "on_each_pair's_order": {"agree": 3, "disagree": 0}, "mean_difference": -16.2, "mean_absolute_difference_as_percent_of_the_mean_size": 49.5, "mean_absolute_difference_in_changes_between_members_as_percent_of_their_mean_size": 11.0}, "PBEsol against r²SCAN+rVV10": {"on_each_member's_sign": {"agree": 3, "disagree": 0}, "on_each_pair's_order": {"agree": 3, "disagree": 0}, "mean_difference": -15.2, "mean_absolute_difference_as_percent_of_the_mean_size": 46.5, "mean_absolute_difference_in_changes_between_members_as_percent_of_their_mean_size": 4.6}, "LDA against r²SCAN+rVV10": {"on_each_member's_sign": {"agree": 3, "disagree": 0}, "on_each_pair's_order": {"agree": 3, "disagree": 0}, "mean_difference": -2.43, "mean_absolute_difference_as_percent_of_the_mean_size": 7.4, "mean_absolute_difference_in_changes_between_members_as_percent_of_their_mean_size": 21.1}, "HSE06 against r²SCAN+rVV10": {"on_each_member's_sign": {"agree": 3, "disagree": 0}, "on_each_pair's_order": {"agree": 3, "disagree": 0}, "mean_difference": -21.5, "mean_absolute_difference_as_percent_of_the_mean_size": 65.7, "mean_absolute_difference_in_changes_between_members_as_percent_of_their_mean_size": 15.6}, "RPA@r²SCAN against r²SCAN+rVV10": {"on_each_member's_sign": {"agree": 2, "disagree": 0}, "on_each_pair's_order": {"agree": 1, "disagree": 0}, "mean_difference": 2.15, "mean_absolute_difference_as_percent_of_the_mean_size": 6.8, "mean_absolute_difference_in_changes_between_members_as_percent_of_their_mean_size": 41.3}}}, {"quantity": "the tetragonal (P4₂/nmc) phase's energy over that of the polar phase in the film's named orientation, in meV per formula unit", "methods_and_checks": ["DFT, from structures that the learned potential PET-MAD proposed. Each semilocal functional has its own relaxations, and any other method is a single point on those of r²SCAN+rVV10. A film is a bulk cell, strained from its own composition's stress-free polar phase. This phase takes its lowest orientation on that plane in r²SCAN+rVV10, while the polar one that it's set against isn't turned. The other methods mostly keep that orientation, which needn't be their lowest. The nearest checks against measurements follow, for r²SCAN+rVV10. The tetragonal phase's energy over the monoclinic's at 0 K, against the heats of that change in hot HfO2 and ZrO2: 28% too high on 2 values (mark 30%); the change is 98% off. This missed our marks. Whether the dopants with which one lab found a high remanent polarisation (Y, La, Sr, Ba, Nd, Sm and Er) favour polar over monoclinic HfO2, at 6.25%, more than those with a low one (Al, Ga, In, Mg, Co and Ni): 42 of 42 pairs go the right way. This met our marks. The order within either group wasn't tested. Which way HfO2's phases move with more Y, Sr, Ba, Mg or Ce, against experiment: 5 of 6 go the right way. This met our marks. The wrong one is Mg's."], "members": [{"member": "Hf0.5Zr0.5O2", "r²SCAN+rVV10": 16.8, "r²SCAN": 20.0, "PBEsol": 14.4, "LDA": 1.0, "HSE06": 12.5}, {"member": "HfO2", "r²SCAN+rVV10": 45.9, "r²SCAN": 47.5, "PBEsol": 41.0, "LDA": 32.7, "HSE06": 32.7, "RPA@r²SCAN": 39.3}, {"member": "ZrO2", "r²SCAN+rVV10": -11.4, "r²SCAN": -7.3, "PBEsol": -11.6, "LDA": -30.6, "HSE06": -6.6, "RPA@r²SCAN": -7.3}], "agreement": {"margin": 2.0, "all methods": {"on_each_member's_sign": {"agree": 2, "disagree": 0, "too_close_to_tell": 1}, "on_each_pair's_order": {"agree": 3, "disagree": 0}}, "r²SCAN against r²SCAN+rVV10": {"on_each_member's_sign": {"agree": 3, "disagree": 0}, "on_each_pair's_order": {"agree": 3, "disagree": 0}, "mean_difference": 2.97, "mean_absolute_difference_as_percent_of_the_mean_size": 12.0, "mean_absolute_difference_in_changes_between_members_as_percent_of_their_mean_size": 4.4}, "PBEsol against r²SCAN+rVV10": {"on_each_member's_sign": {"agree": 3, "disagree": 0}, "on_each_pair's_order": {"agree": 3, "disagree": 0}, "mean_difference": -2.5, "mean_absolute_difference_as_percent_of_the_mean_size": 10.1, "mean_absolute_difference_in_changes_between_members_as_percent_of_their_mean_size": 8.2}, "LDA against r²SCAN+rVV10": {"on_each_member's_sign": {"agree": 2, "disagree": 0, "too_close_to_tell": 1}, "on_each_pair's_order": {"agree": 3, "disagree": 0}, "mean_difference": -16.1, "mean_absolute_difference_as_percent_of_the_mean_size": 65.0, "mean_absolute_difference_in_changes_between_members_as_percent_of_their_mean_size": 10.5}, "HSE06 against r²SCAN+rVV10": {"on_each_member's_sign": {"agree": 3, "disagree": 0}, "on_each_pair's_order": {"agree": 3, "disagree": 0}, "mean_difference": -4.23, "mean_absolute_difference_as_percent_of_the_mean_size": 30.1, "mean_absolute_difference_in_changes_between_members_as_percent_of_their_mean_size": 31.4}, "RPA@r²SCAN against r²SCAN+rVV10": {"on_each_member's_sign": {"agree": 2, "disagree": 0}, "on_each_pair's_order": {"agree": 1, "disagree": 0}, "mean_difference": -1.25, "mean_absolute_difference_as_percent_of_the_mean_size": 18.7, "mean_absolute_difference_in_changes_between_members_as_percent_of_their_mean_size": 18.7}}}, {"quantity": "the best-oriented polar phase's energy over that of the polar phase in the film's named orientation, in meV per formula unit", "methods_and_checks": ["DFT, from structures that the learned potential PET-MAD proposed. Each semilocal functional has its own relaxations, and any other method is a single point on those of r²SCAN+rVV10. A film is a bulk cell, strained from its own composition's stress-free polar phase. This phase takes its lowest orientation on that plane in r²SCAN+rVV10, while the polar one that it's set against isn't turned. The other methods mostly keep that orientation, which needn't be their lowest. The nearest checks against measurements follow, for r²SCAN+rVV10. The tetragonal phase's energy over the monoclinic's at 0 K, against the heats of that change in hot HfO2 and ZrO2: 28% too high on 2 values (mark 30%); the change is 98% off. This missed our marks. Whether the dopants with which one lab found a high remanent polarisation (Y, La, Sr, Ba, Nd, Sm and Er) favour polar over monoclinic HfO2, at 6.25%, more than those with a low one (Al, Ga, In, Mg, Co and Ni): 42 of 42 pairs go the right way. This met our marks. The order within either group wasn't tested. Which way HfO2's phases move with more Y, Sr, Ba, Mg or Ce, against experiment: 5 of 6 go the right way. This met our marks. The wrong one is Mg's."], "members": [{"member": "Hf0.5Zr0.5O2", "r²SCAN+rVV10": -66.4, "r²SCAN": -63.6, "PBEsol": -63.0, "LDA": -66.4, "HSE06": -68.1}, {"member": "HfO2", "r²SCAN+rVV10": -67.8, "r²SCAN": -65.5, "PBEsol": -64.3, "LDA": -67.6, "HSE06": -77.4, "RPA@r²SCAN": -68.5}, {"member": "ZrO2", "r²SCAN+rVV10": -64.9, "r²SCAN": -62.1, "PBEsol": -61.6, "LDA": -65.4, "HSE06": -59.0, "RPA@r²SCAN": -54.9}], "agreement": {"margin": 2.0, "all methods": {"on_each_member's_sign": {"agree": 3, "disagree": 0}, "on_each_pair's_order": {"agree": 1, "disagree": 0, "too_close_to_tell": 2}}, "r²SCAN against r²SCAN+rVV10": {"on_each_member's_sign": {"agree": 3, "disagree": 0}, "on_each_pair's_order": {"agree": 1, "disagree": 0, "too_close_to_tell": 2}, "mean_difference": 2.63, "mean_absolute_difference_as_percent_of_the_mean_size": 4.0, "mean_absolute_difference_in_changes_between_members_as_percent_of_their_mean_size": null}, "PBEsol against r²SCAN+rVV10": {"on_each_member's_sign": {"agree": 3, "disagree": 0}, "on_each_pair's_order": {"agree": 1, "disagree": 0, "too_close_to_tell": 2}, "mean_difference": 3.4, "mean_absolute_difference_as_percent_of_the_mean_size": 5.1, "mean_absolute_difference_in_changes_between_members_as_percent_of_their_mean_size": null}, "LDA against r²SCAN+rVV10": {"on_each_member's_sign": {"agree": 3, "disagree": 0}, "on_each_pair's_order": {"agree": 1, "disagree": 0, "too_close_to_tell": 2}, "mean_difference": -0.1, "mean_absolute_difference_as_percent_of_the_mean_size": 0.4, "mean_absolute_difference_in_changes_between_members_as_percent_of_their_mean_size": null}, "HSE06 against r²SCAN+rVV10": {"on_each_member's_sign": {"agree": 3, "disagree": 0}, "on_each_pair's_order": {"agree": 1, "disagree": 0, "too_close_to_tell": 2}, "mean_difference": -1.8, "mean_absolute_difference_as_percent_of_the_mean_size": 8.6, "mean_absolute_difference_in_changes_between_members_as_percent_of_their_mean_size": null}, "RPA@r²SCAN against r²SCAN+rVV10": {"on_each_member's_sign": {"agree": 2, "disagree": 0}, "on_each_pair's_order": {"agree": 1, "disagree": 0}, "mean_difference": 4.65, "mean_absolute_difference_as_percent_of_the_mean_size": 8.1, "mean_absolute_difference_in_changes_between_members_as_percent_of_their_mean_size": 369.0}}}, {"quantity": "the polar phase's gap, in eV", "methods_and_checks": ["DFT, from structures that the learned potential PET-MAD proposed. Each semilocal functional has its own relaxations, and any other method is a single point on those of r²SCAN+rVV10. A film is a bulk cell, strained from its own composition's stress-free polar phase. The gap counts a defect's level. The nearest checks against measurements follow. The HSE06 gap, against a film of Hf0.5Zr0.5O2: 6% too high on 1 value (mark 10%). This met our marks."], "members": [{"member": "Hf0.5Zr0.5O2", "r²SCAN+rVV10": 4.51, "r²SCAN": 4.52, "PBEsol": 3.94, "LDA": 3.94, "HSE06": 5.65}, {"member": "HfO2", "r²SCAN+rVV10": 4.89, "r²SCAN": 4.91, "PBEsol": 4.28, "LDA": 4.24, "HSE06": 6.06, "G₀W₀@r²SCAN": 6.49}, {"member": "ZrO2", "r²SCAN+rVV10": 4.29, "r²SCAN": 4.31, "PBEsol": 3.74, "LDA": 3.77, "HSE06": 5.42, "G₀W₀@r²SCAN": 5.71}], "agreement": {"margin": 0.03, "all methods": {"on_each_member's_sign": {"agree": 3, "disagree": 0}, "on_each_pair's_order": {"agree": 3, "disagree": 0}}, "r²SCAN against r²SCAN+rVV10": {"on_each_member's_sign": {"agree": 3, "disagree": 0}, "on_each_pair's_order": {"agree": 3, "disagree": 0}, "mean_difference": 0.0167, "mean_absolute_difference_as_percent_of_the_mean_size": 0.4, "mean_absolute_difference_in_changes_between_members_as_percent_of_their_mean_size": 1.7}, "PBEsol against r²SCAN+rVV10": {"on_each_member's_sign": {"agree": 3, "disagree": 0}, "on_each_pair's_order": {"agree": 3, "disagree": 0}, "mean_difference": -0.577, "mean_absolute_difference_as_percent_of_the_mean_size": 12.6, "mean_absolute_difference_in_changes_between_members_as_percent_of_their_mean_size": 10.0}, "LDA against r²SCAN+rVV10": {"on_each_member's_sign": {"agree": 3, "disagree": 0}, "on_each_pair's_order": {"agree": 3, "disagree": 0}, "mean_difference": -0.58, "mean_absolute_difference_as_percent_of_the_mean_size": 12.7, "mean_absolute_difference_in_changes_between_members_as_percent_of_their_mean_size": 21.7}, "HSE06 against r²SCAN+rVV10": {"on_each_member's_sign": {"agree": 3, "disagree": 0}, "on_each_pair's_order": {"agree": 3, "disagree": 0}, "mean_difference": 1.15, "mean_absolute_difference_as_percent_of_the_mean_size": 25.1, "mean_absolute_difference_in_changes_between_members_as_percent_of_their_mean_size": 6.7}, "G₀W₀@r²SCAN against r²SCAN+rVV10": {"on_each_member's_sign": {"agree": 2, "disagree": 0}, "on_each_pair's_order": {"agree": 1, "disagree": 0}, "mean_difference": 1.51, "mean_absolute_difference_as_percent_of_the_mean_size": 32.9, "mean_absolute_difference_in_changes_between_members_as_percent_of_their_mean_size": 30.0}}}, {"quantity": "the barrier to uniform reversal by the tetragonal structure, in meV per formula unit", "methods_and_checks": ["DFT, from structures that the learned potential PET-MAD proposed. Each semilocal functional has its own relaxations, and any other method is a single point on those of r²SCAN+rVV10. A film is a bulk cell, strained from its own composition's stress-free polar phase. A barrier is its top over the starting state, so it leaves out the larger climb from any lower structure on the way. Barriers have no measured values. The nearest checks against measurements follow, for r²SCAN+rVV10. The steepest slope of a uniform reversal's energy against its polarisation, on the route where it's least, against the coercive fields along c of (111) HfO2 films with Ce, Y or Zr: 7.7 times as large on 5 values (mark 50%). This missed our marks. Films switch by nuclei and moving walls."], "members": [{"member": "Hf0.5Zr0.5O2", "r²SCAN+rVV10": 68.5, "r²SCAN": 67.9, "PBEsol": 62.3, "LDA": 57.2, "HSE06": 61.7}, {"member": "HfO2", "r²SCAN+rVV10": 93.1, "r²SCAN": 92.5, "PBEsol": 84.5, "LDA": 81.2, "HSE06": 82.9, "RPA@r²SCAN": 85.5}, {"member": "ZrO2", "r²SCAN+rVV10": 49.2, "r²SCAN": 48.1, "PBEsol": 44.8, "LDA": 39.1, "HSE06": 43.9, "RPA@r²SCAN": 48.0}], "agreement": {"margin": 2.0, "all methods": {"on_each_member's_sign": {"agree": 3, "disagree": 0}, "on_each_pair's_order": {"agree": 3, "disagree": 0}}, "r²SCAN against r²SCAN+rVV10": {"on_each_member's_sign": {"agree": 3, "disagree": 0}, "on_each_pair's_order": {"agree": 3, "disagree": 0}, "mean_difference": -0.767, "mean_absolute_difference_as_percent_of_the_mean_size": 1.1, "mean_absolute_difference_in_changes_between_members_as_percent_of_their_mean_size": 1.1}, "PBEsol against r²SCAN+rVV10": {"on_each_member's_sign": {"agree": 3, "disagree": 0}, "on_each_pair's_order": {"agree": 3, "disagree": 0}, "mean_difference": -6.4, "mean_absolute_difference_as_percent_of_the_mean_size": 9.1, "mean_absolute_difference_in_changes_between_members_as_percent_of_their_mean_size": 9.6}, "LDA against r²SCAN+rVV10": {"on_each_member's_sign": {"agree": 3, "disagree": 0}, "on_each_pair's_order": {"agree": 3, "disagree": 0}, "mean_difference": -11.1, "mean_absolute_difference_as_percent_of_the_mean_size": 15.8, "mean_absolute_difference_in_changes_between_members_as_percent_of_their_mean_size": 4.1}, "HSE06 against r²SCAN+rVV10": {"on_each_member's_sign": {"agree": 3, "disagree": 0}, "on_each_pair's_order": {"agree": 3, "disagree": 0}, "mean_difference": -7.43, "mean_absolute_difference_as_percent_of_the_mean_size": 10.6, "mean_absolute_difference_in_changes_between_members_as_percent_of_their_mean_size": 11.2}, "RPA@r²SCAN against r²SCAN+rVV10": {"on_each_member's_sign": {"agree": 2, "disagree": 0}, "on_each_pair's_order": {"agree": 1, "disagree": 0}, "mean_difference": -4.4, "mean_absolute_difference_as_percent_of_the_mean_size": 6.2, "mean_absolute_difference_in_changes_between_members_as_percent_of_their_mean_size": 14.6}}}, {"quantity": "the barrier to uniform reversal across the cation planes, in meV per formula unit", "methods_and_checks": ["DFT, from structures that the learned potential PET-MAD proposed. Each semilocal functional has its own relaxations, and any other method is a single point on those of r²SCAN+rVV10. A film is a bulk cell, strained from its own composition's stress-free polar phase. A barrier is its top over the starting state, so it leaves out the larger climb from any lower structure on the way. Barriers have no measured values. The nearest checks against measurements follow, for r²SCAN+rVV10. The steepest slope of a uniform reversal's energy against its polarisation, on the route where it's least, against the coercive fields along c of (111) HfO2 films with Ce, Y or Zr: 7.7 times as large on 5 values (mark 50%). This missed our marks. Films switch by nuclei and moving walls."], "members": [{"member": "Hf0.5Zr0.5O2", "r²SCAN+rVV10": 109.3, "r²SCAN": 118.2, "PBEsol": 110.4, "LDA": 111.2, "HSE06": 130.0}, {"member": "HfO2", "note": "Its own record lists a doubt. In LDA the band across the cation planes settled on another way than in r²SCAN+rVV10, so its top (123.8 meV per formula unit) isn't counted as this route's barrier.", "r²SCAN+rVV10": 155.3, "r²SCAN": 162.3, "PBEsol": 158.9, "HSE06": 175.1, "RPA@r²SCAN": 174.9}, {"member": "ZrO2", "note": "Its own record lists a doubt. In r²SCAN the band across the cation planes settled on another way than in r²SCAN+rVV10, so its top (102.0 meV per formula unit) isn't counted as this route's barrier. In LDA the band across the cation planes settled on another way than in r²SCAN+rVV10, so its top (97.7 meV per formula unit) isn't counted as this route's barrier.", "r²SCAN+rVV10": 113.5, "PBEsol": 120.6, "HSE06": 139.8, "RPA@r²SCAN": 137.0}], "agreement": {"margin": 2.0, "all methods": {"on_each_member's_sign": {"agree": 3, "disagree": 0}, "on_each_pair's_order": {"agree": 3, "disagree": 0}}, "PBEsol against r²SCAN+rVV10": {"on_each_member's_sign": {"agree": 3, "disagree": 0}, "on_each_pair's_order": {"agree": 3, "disagree": 0}, "mean_difference": 3.93, "mean_absolute_difference_as_percent_of_the_mean_size": 3.1, "mean_absolute_difference_in_changes_between_members_as_percent_of_their_mean_size": 13.0}, "HSE06 against r²SCAN+rVV10": {"on_each_member's_sign": {"agree": 3, "disagree": 0}, "on_each_pair's_order": {"agree": 3, "disagree": 0}, "mean_difference": 22.3, "mean_absolute_difference_as_percent_of_the_mean_size": 17.7, "mean_absolute_difference_in_changes_between_members_as_percent_of_their_mean_size": 14.1}, "r²SCAN against r²SCAN+rVV10": {"on_each_member's_sign": {"agree": 2, "disagree": 0}, "on_each_pair's_order": {"agree": 1, "disagree": 0}, "mean_difference": 7.95, "mean_absolute_difference_as_percent_of_the_mean_size": 6.0, "mean_absolute_difference_in_changes_between_members_as_percent_of_their_mean_size": 4.1}, "RPA@r²SCAN against r²SCAN+rVV10": {"on_each_member's_sign": {"agree": 2, "disagree": 0}, "on_each_pair's_order": {"agree": 1, "disagree": 0}, "mean_difference": 21.5, "mean_absolute_difference_as_percent_of_the_mean_size": 16.0, "mean_absolute_difference_in_changes_between_members_as_percent_of_their_mean_size": 9.3}}}, {"quantity": "the barrier on the lowest free path found, in meV per formula unit", "methods_and_checks": ["DFT, from structures that the learned potential PET-MAD proposed. Each semilocal functional has its own relaxations, and any other method is a single point on those of r²SCAN+rVV10. A film is a bulk cell, strained from its own composition's stress-free polar phase. A barrier is its top over the starting state, so it leaves out the larger climb from any lower structure on the way. On a free path the rows of atoms needn't reverse in step, so its barrier depends on the cell's size. The main method is r²SCAN+rVV10. The other methods have only the saddle that is highest in the main one. Barriers have no measured values. The nearest checks against measurements follow, for r²SCAN+rVV10. The steepest slope of a uniform reversal's energy against its polarisation, on the route where it's least, against the coercive fields along c of (111) HfO2 films with Ce, Y or Zr: 7.7 times as large on 5 values (mark 50%). This missed our marks. Films switch by nuclei and moving walls."], "members": [{"member": "Hf0.5Zr0.5O2", "note": "Its own record lists a doubt. In PET-MAD the free path passes through a structure 47 meV per formula unit below both polar states. The barrier that is given counts from the start, and the climb out of that structure is larger.", "r²SCAN+rVV10": 26.4, "r²SCAN": 25.9, "PBEsol": 24.4, "LDA": 28.2, "HSE06": 28.7}, {"member": "HfO2", "note": "Its own record lists a doubt. In PET-MAD the free path passes through a structure 59 meV per formula unit below both polar states. The barrier that is given counts from the start, and the climb out of that structure is larger.", "r²SCAN+rVV10": 29.8, "r²SCAN": 30.5, "PBEsol": 29.2, "LDA": 31.2, "HSE06": 32.4}, {"member": "ZrO2", "note": "Its own record lists a doubt. In PET-MAD the free path passes through a structure 38 meV per formula unit below both polar states. The barrier that is given counts from the start, and the climb out of that structure is larger.", "r²SCAN+rVV10": 26.8, "r²SCAN": 30.4, "PBEsol": 27.2, "LDA": 28.4, "HSE06": 35.0}], "agreement": {"margin": 2.0, "all methods": {"on_each_member's_sign": {"agree": 3, "disagree": 0}, "on_each_pair's_order": {"agree": 1, "disagree": 1, "too_close_to_tell": 1}}, "r²SCAN against r²SCAN+rVV10": {"on_each_member's_sign": {"agree": 3, "disagree": 0}, "on_each_pair's_order": {"agree": 1, "disagree": 0, "too_close_to_tell": 2}, "mean_difference": 1.27, "mean_absolute_difference_as_percent_of_the_mean_size": 5.8, "mean_absolute_difference_in_changes_between_members_as_percent_of_their_mean_size": 120.6}, "PBEsol against r²SCAN+rVV10": {"on_each_member's_sign": {"agree": 3, "disagree": 0}, "on_each_pair's_order": {"agree": 1, "disagree": 0, "too_close_to_tell": 2}, "mean_difference": -0.733, "mean_absolute_difference_as_percent_of_the_mean_size": 3.6, "mean_absolute_difference_in_changes_between_members_as_percent_of_their_mean_size": 70.6}, "LDA against r²SCAN+rVV10": {"on_each_member's_sign": {"agree": 3, "disagree": 0}, "on_each_pair's_order": {"agree": 2, "disagree": 0, "too_close_to_tell": 1}, "mean_difference": 1.6, "mean_absolute_difference_as_percent_of_the_mean_size": 5.8, "mean_absolute_difference_in_changes_between_members_as_percent_of_their_mean_size": 11.8}, "HSE06 against r²SCAN+rVV10": {"on_each_member's_sign": {"agree": 3, "disagree": 0}, "on_each_pair's_order": {"agree": 1, "disagree": 1, "too_close_to_tell": 1}, "mean_difference": 4.37, "mean_absolute_difference_as_percent_of_the_mean_size": 15.8, "mean_absolute_difference_in_changes_between_members_as_percent_of_their_mean_size": 173.5}}}, {"quantity": "the polarisation that reverses by the tetragonal structure, in μC/cm²", "methods_and_checks": ["DFT, from structures that the learned potential PET-MAD proposed. Each semilocal functional has its own relaxations, and any other method is a single point on those of r²SCAN+rVV10. A film is a bulk cell, strained from its own composition's stress-free polar phase. The nearest checks against measurements follow, for r²SCAN+rVV10. The polarisation by the tetragonal route, against spontaneous ones inferred from Y-doped HfO2 films: 12% off on 3 values (mark 20%). This met our marks. That polarisation, against √3 times the remanent one of (111) HfO2 films with Ce, Y or Zr: 2.1 times as large on 5 values (mark 20%); the changes are 46% off; 2 of 2 go the right way. This missed our marks. A remanent value counts only the part of a film that is polar and switches."], "members": [{"member": "Hf0.5Zr0.5O2", "r²SCAN+rVV10": 63.9, "r²SCAN": 62.4, "PBEsol": 63.9, "LDA": 64.9}, {"member": "HfO2", "r²SCAN+rVV10": 63.7, "r²SCAN": 62.0, "PBEsol": 63.6, "LDA": 65.1}, {"member": "ZrO2", "r²SCAN+rVV10": 64.3, "r²SCAN": 62.9, "PBEsol": 64.4, "LDA": 64.9}], "agreement": {"margin": 0.3, "all methods": {"on_each_member's_sign": {"agree": 3, "disagree": 0}, "on_each_pair's_order": {"agree": 0, "disagree": 0, "too_close_to_tell": 3}}, "r²SCAN against r²SCAN+rVV10": {"on_each_member's_sign": {"agree": 3, "disagree": 0}, "on_each_pair's_order": {"agree": 2, "disagree": 0, "too_close_to_tell": 1}, "mean_difference": -1.53, "mean_absolute_difference_as_percent_of_the_mean_size": 2.4, "mean_absolute_difference_in_changes_between_members_as_percent_of_their_mean_size": 50.0}, "PBEsol against r²SCAN+rVV10": {"on_each_member's_sign": {"agree": 3, "disagree": 0}, "on_each_pair's_order": {"agree": 2, "disagree": 0, "too_close_to_tell": 1}, "mean_difference": 0.0, "mean_absolute_difference_as_percent_of_the_mean_size": 0.1, "mean_absolute_difference_in_changes_between_members_as_percent_of_their_mean_size": 33.3}, "LDA against r²SCAN+rVV10": {"on_each_member's_sign": {"agree": 3, "disagree": 0}, "on_each_pair's_order": {"agree": 0, "disagree": 0, "too_close_to_tell": 3}, "mean_difference": 1.0, "mean_absolute_difference_as_percent_of_the_mean_size": 1.6, "mean_absolute_difference_in_changes_between_members_as_percent_of_their_mean_size": 133.3}}}, {"quantity": "the polarisation that reverses across the cation planes, in μC/cm²", "methods_and_checks": ["DFT, from structures that the learned potential PET-MAD proposed. Each semilocal functional has its own relaxations, and any other method is a single point on those of r²SCAN+rVV10. A film is a bulk cell, strained from its own composition's stress-free polar phase. The nearest checks against measurements follow, for r²SCAN+rVV10. The polarisation by the tetragonal route, against spontaneous ones inferred from Y-doped HfO2 films: 12% off on 3 values (mark 20%). This met our marks. That polarisation, against √3 times the remanent one of (111) HfO2 films with Ce, Y or Zr: 2.1 times as large on 5 values (mark 20%); the changes are 46% off; 2 of 2 go the right way. This missed our marks. A remanent value counts only the part of a film that is polar and switches."], "members": [{"member": "Hf0.5Zr0.5O2", "r²SCAN+rVV10": 64.8, "r²SCAN": 65.7, "PBEsol": 65.1, "LDA": 66.2}, {"member": "HfO2", "r²SCAN+rVV10": 66.0, "r²SCAN": 67.0, "PBEsol": 66.3, "LDA": 67.0}, {"member": "ZrO2", "r²SCAN+rVV10": 63.4, "r²SCAN": 64.1, "PBEsol": 63.8, "LDA": 65.4}], "agreement": {"margin": 0.3, "all methods": {"on_each_member's_sign": {"agree": 3, "disagree": 0}, "on_each_pair's_order": {"agree": 3, "disagree": 0}}, "r²SCAN against r²SCAN+rVV10": {"on_each_member's_sign": {"agree": 3, "disagree": 0}, "on_each_pair's_order": {"agree": 3, "disagree": 0}, "mean_difference": 0.867, "mean_absolute_difference_as_percent_of_the_mean_size": 1.3, "mean_absolute_difference_in_changes_between_members_as_percent_of_their_mean_size": 11.5}, "PBEsol against r²SCAN+rVV10": {"on_each_member's_sign": {"agree": 3, "disagree": 0}, "on_each_pair's_order": {"agree": 3, "disagree": 0}, "mean_difference": 0.333, "mean_absolute_difference_as_percent_of_the_mean_size": 0.5, "mean_absolute_difference_in_changes_between_members_as_percent_of_their_mean_size": 3.8}, "LDA against r²SCAN+rVV10": {"on_each_member's_sign": {"agree": 3, "disagree": 0}, "on_each_pair's_order": {"agree": 3, "disagree": 0}, "mean_difference": 1.47, "mean_absolute_difference_as_percent_of_the_mean_size": 2.3, "mean_absolute_difference_in_changes_between_members_as_percent_of_their_mean_size": 38.5}}}]}